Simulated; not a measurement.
{"formula": "LiCa3OsO6", "space_group": "R-3c", "property": "relaxed structure and ground state", "method": {"name": "r²SCAN", "program": "dft", "spin_orbit_shift_from": {"band gap": "r²SCAN+SOC", "formation energy": "r²SCAN+SOC"}, "in_general": "The crystal is relaxed with density functional theory in a plane-wave PAW code, using r²SCAN, a meta-GGA functional, with spin. DFT starts from a learned potential's guess (PET-MAD or PET-OMat) where that lies near the starting structure, and from the starting structure too where the guess goes far. A few collinear magnetic orders are tried wherever a moment survives, and the relaxation keeps the starting symmetry unless such an order lowers it. All this is at 0 K, for perfectly ordered crystals, without zero-point energy, spin–orbit coupling, a Hubbard U or long-range dispersion forces."}, "structure": {"cell": {"a": 9.254, "c": 10.748}, "sites": [["Li", "6a", 0, 0, 0.25], ["Ca", "18e", 0.3542, 0, 0.25], ["Os", "6b", 0, 0, 0], ["O", "36f", 0.0288, 0.1847, 0.3937]], "relaxed_in": "r²SCAN", "starting_structure": "a measured one from the Crystallography Open Database", "before_relaxation": {"space_group": "R-3c", "cell": {"a": 9.274, "c": 10.78}, "sites": [["Li", "6a", 0, 0, 0.25], ["Ca", "18e", 0.3543, 0, 0.25], ["Os", "6b", 0, 0, 0], ["O", "36f", 0.0277, 0.1835, 0.3943]]}}, "values": {"volume_Å3_per_atom": 12.08, "density_g_per_cm3": 5.17, "formation_energy_eV_per_atom": -2.522, "cohesive_energy_eV_per_atom": 5.52, "band_gap_eV": 1.47, "least_direct_gap_eV": 1.47, "formation_energy_with_spin_orbit_eV_per_atom": -2.523, "band_gap_with_spin_orbit_eV": 1.19, "magnetic_order": "antiferromagnetic", "net_spin_moment_μB_per_formula_unit": 0.0, "largest_atomic_spin_moment_μB": 1.31}, "measured": ["Measured at 290 K: a = 9.274 Å and c = 10.780 Å (Shi et al., Journal of the American Chemical Society, 2010; COD 4102563). The relaxed volume is 0.7% smaller. In the measured cell, the relaxed fractional coordinates put every atom within 0.02 Å of its measured place."], "notes_on_the_results": {"notes": ["Relaxed LiCa₃OsO₆: space group R-3c, 22 atoms in the primitive cell, 12.08 Å³ per atom, 5.17 g/cm³", "Neighbours: Li has 6 O at 2.22 Å [distorted LiO₆ trigonal prism]. Ca has 8 O at 2.31 to 2.75 Å. Os has 6 O at 1.96 Å [OsO₆ octahedron]. O has 1 Os at 1.96 Å, 1 Li at 2.22 Å and 4 Ca at 2.31 to 2.75 Å. The shortest Li–Os distance is 2.69 Å, Ca–Os 3.12 Å, Li–Ca 3.28 Å and Ca–Ca 3.49 Å.", "Formation energy: −2.522 eV per atom, from bcc Li (space group Im-3m), fcc Ca (space group Fm-3m), hcp Os (space group P6_3/mmc) and O₂ molecules.", "Magnetism: antiferromagnetic, with no net moment. Spins are opposed in all of the Os–Os pairs at 5.37 Å and in all at 5.64 Å. The spins form alternating (101) layers, 3.2 Å apart. The moments within atomic spheres, whose radii are about 0.4 of each atom's shortest bond and so grow with it, are Os ±1.31, O ±0.11 μB.", "This is the lowest state found from seven collinear starts. On the structure relaxed from parallel spins, rougher runs with fewer k-points give the states these energies in meV per Os, by the share of Os–Os pairs that are opposed: this order (all at 5.37 Å, all at 5.64 Å and none at 6.43 Å), −50; all at 5.37 Å, 1/3 at 5.64 Å and 2/3 at 6.43 Å, −36; half at 5.37 Å, half at 5.64 Å and all at 6.43 Å, −31; half at 5.37 Å, half at 5.64 Å and 1/3 at 6.43 Å, −27; parallel, 0. With the full k-points, and relaxed only where that promised a gain, this state lies 50 meV per Os below parallel spins. Relaxing this order promised next to no gain, so its structure is the one to which the parallel start relaxed. The list leaves out further states, from −21 up.", "Band gap (r²SCAN): 1.47 eV, direct, at the zone-boundary point k = (0.5, 0, 0.5). Here k is in the reciprocal axes of the conventional cell.", "Band gap in r²SCAN, with spin–orbit coupling: 1.19 eV, against 1.47 eV without it.", "Spin moments in μB with the coupling (and without it, on the same k-mesh), given without their signs, and started from the ground state's own along c: Os 1.27 (1.31). Orbital moments aren't counted.", "In r²SCAN the coupling lowers the formation energy by 0.001 eV per atom, to −2.523."]}, "run_times": {"this_calculation": ["The learned potential PET-MAD, first guess at the structure, which DFT may not use (22 atoms): 15 s on 4 vCPUs (Intel Xeon).", "r²SCAN single point, 9 runs: from 5 s (22 atoms, 54 k-points, light settings) to 65 s (44 atoms, 32 k-points, spin-polarised, light settings) on 4 vCPUs, summing to 3.0 min.", "r²SCAN single point, 4 runs (spin-polarised): from 9 s (44 atoms, 3×3×3 k-mesh, light settings) to 14 s (44 atoms, 32 k-points, light settings) on 16 vCPUs (AMD EPYC), summing to 46 s.", "r²SCAN relaxation (22 atoms, 108 k-points, spin-polarised, 6 steps): 13 s on 16 vCPUs (AMD EPYC).", "r²SCAN single point with band energies, 3 runs (22 atoms, 175 k-points, spin-polarised): from 16 s (bands at 52 k-points) to 26 s (bands at 56 k-points) on 16 vCPUs (AMD EPYC), summing to 62 s.", "r²SCAN+SOC single point with band energies, 2 runs (22 atoms, 3×3×3 k-mesh): 42 s (bands at 11 k-points) and 5.2 min (with a search for the band edges over many further k-points) on 16 vCPUs (AMD EPYC).", "Together these used 2.3 vCPU-hours."]}}